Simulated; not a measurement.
{"material": "amorphous Ba₃₁Ti₁₀Te₅₉ oxide", "family": "optical oxide films and glasses", "design": {"base": "Te", "second": "Ti", "second_percent": 10, "third": "Ba", "third_percent": 31, "fourth": null, "fourth_percent": 0}, "nominal_atomic_percent": {"Ba": 11.52, "O": 62.83, "Te": 21.93, "Ti": 3.72}, "method": "The learned potential PET-MAD-S 1.6 cooled 6 melts of about 100 atoms (starting temperature 3200 to 3900 K) at 71 to 86 K/ps, with its pressure corrected to DFT's, to 45% of their starting temperature, and then to 300 K in a few ps. r²SCAN+rVV10 then relaxed each glass's atoms and volume at 0 K. Springs kept the hot anions from pairing. So fast a quench leaves more disorder than a real glass has, and the composition may really crystallise or unmix. VASP then calculated the cells in r²SCAN+rVV10 at one k-point, without spin. A cell counts as relaxed if no force is over 0.15 eV/Å. A learned potential proposes how the ions follow a strain or a field, and directions in which it slides are pinned. That can leave one cell's modulus a fifth too high. The moduli are Voigt's averages, an upper bound. Neighbours are counted within 1.32 times the cation's usual distance to its three nearest anions, and their means are over the cations. The mean bond length averages each kind of bond's median. The formation energy is from the elements' crystals and molecules, whose runs had their own cutoff and k-meshes, with no correction. The electrons' responses are plain r²SCAN's. The spectrum is of independent electrons on a finer mesh, with the empty bands raised by HSE06's shift. Tauc's line is fitted where α is 30,000 to 200,000 per cm, and no gap is given where it ends well below the cells' lowest transitions. The index is at 633 nm, from ε∞ in a finite field, with that spectrum's dispersion.", "check_against_measurements": {"summary": "Against measurements on dense films and bulk glasses of oxides and oxynitrides, this method's mean error, and its root-mean-square error in a change, were: density 1% low and 5% (45 cases); Young's modulus 18% low and 21% (29 cases); index 1% high and 3% (34 cases); dielectric constant κ 3% low and 37% (76 cases); Tauc gap 13% low and 23% (31 cases, and 1 with no value). Over amorphous materials of all sorts, they were 1% high and 2% for 50 bond lengths, and 1% high and 13% for 53 coordination numbers. No formation energy or thermal conductivity was compared.", "properties": {"density": {"bar": "met", "least_change_taken_as_resolved": "12%"}, "Young's modulus": {"bar": "missed, with an error in a change of 21% (23% among films), against a bar of 11% and 64% for predicting no change", "least_change_taken_as_resolved": "26%"}, "refractive index": {"bar": "missed, with an error in a change of 4.1% among films, against a bar of 3.5% and 19% for predicting no change", "least_change_taken_as_resolved": "7%"}, "dielectric constant κ": {"bar": "missed, with an error in a change of 37% (45% among films), against a bar of 15% and 90% for predicting no change", "least_change_taken_as_resolved": "57%"}, "Tauc gap": {"bar": "missed, with an error in a change of 23%, against a bar of 9% and 39% for predicting no change", "least_change_taken_as_resolved": "26%"}, "mean bond length": {"bar": "missed, with an error in a change of 2.7% among films, against a bar of 2% and 22% for predicting no change", "least_change_taken_as_resolved": "4%"}, "mean coordination number": {"bar": "missed, with an error in a change of 13% (15% among films), against a bar of 10% and 69% for predicting no change", "least_change_taken_as_resolved": "17%"}}}, "density_g_per_cm3": {"mean": 5.229, "standard_error": 0.035, "cells": 6}, "youngs_modulus_gpa": {"mean": 36.524, "standard_error": 1.698, "cells": 6}, "refractive_index": {"mean": 2.001, "standard_error": 0.017, "cells": 4}, "static_dielectric_constant": {"mean": 16.773, "standard_error": 0.497, "cells": 4}, "tauc_gap_ev": {"mean": 3.912, "standard_error": 0.052, "cells": 4}, "mean_coordination": {"mean": 5.17, "standard_error": 0.05, "cells": 6}, "mean_bond_length_angstrom": {"mean": 2.34, "standard_error": 0.01, "cells": 6}, "formation_energy_ev_per_atom": {"mean": -1.95, "standard_error": 0.009, "cells": 6}, "reuss_lower_bound_on_youngs_modulus_gpa": 32.02, "neighbours": {"Ba": {"O": {"number": 8.13, "median_distance_angstrom": 2.793}}, "O": {"Ba": {"number": 1.48, "median_distance_angstrom": 2.793}, "Te": {"number": 1.243, "median_distance_angstrom": 1.904}, "Ti": {"number": 0.332, "median_distance_angstrom": 1.958}}, "Te": {"O": {"number": 3.568, "median_distance_angstrom": 1.904}}, "Ti": {"O": {"number": 5.478, "median_distance_angstrom": 1.958}}}, "spectrum": {"note": "Near and below the gap it includes the defect states that so fast a quench leaves.", "photon_energy_ev": [2.9, 3.4, 3.9, 4.4, 4.9, 5.4, 5.9, 6.4, 6.9], "epsilon_2": [0.0, 0.0, 0.007, 0.44, 1.575, 2.69, 3.635, 4.386, 4.485]}, "notes_on_the_results": {"remarks": ["HSE06's highest filled and lowest empty levels at Γ, which may be a defect's, lie 4.01, 4.03, 3.89, 3.99 eV apart in the cells. It puts the six levels on each side of the gap 0.97 eV further apart, on average, than r²SCAN does.", "Tauc's line is fitted to the cells' mean r²SCAN spectrum of independent electrons, raised by that much, where α is 30,000 to 200,000 cm⁻¹. α first reaches 10,000 cm⁻¹ at 4.20 eV and 100,000 cm⁻¹ at 4.70 eV.", "The cells' own indices are 1.976, 1.984, 1.996, 2.049, and those cells' mean density is 5.241 g/cm³."]}, "run_times": ["melt and quench on the learned potential PET-MAD-S 1.6 (with VASP's single points, to correct its pressure), 6 runs (99 to 102 atoms): 8,649 to 14,675 s each on 4 vCPUs (AMD EPYC).", "r²SCAN+rVV10 relaxation in VASP, 6 runs (99 to 102 atoms): 919 to 5,905 s each on 16 vCPUs (AMD EPYC).", "r²SCAN response to a field in VASP, 4 runs (99 to 102 atoms): 1,152 to 5,127 s each on 16 vCPUs (AMD EPYC, Intel Xeon).", "r²SCAN+rVV10 force constants in VASP, 4 runs (99 to 102 atoms): 709 to 1,242 s each on 16 vCPUs (AMD EPYC).", "r²SCAN+rVV10 elastic constants in VASP, 6 runs (99 to 102 atoms): 1,298 to 2,225 s each on 16 vCPUs (AMD EPYC).", "HSE06 levels in VASP, 4 runs (99 to 102 atoms): 266 to 630 s each on 16 vCPUs (AMD EPYC).", "r²SCAN optical spectrum in VASP, 4 runs (99 to 102 atoms): 615 to 1,437 s each on 16 vCPUs (AMD EPYC, Intel Xeon)."]}